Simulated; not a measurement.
{"formula": "ScNiPtIn", "space_group": "F-43m", "property": "orbital make-up of the electronic states", "method": {"name": "r²SCAN, with Löwdin's projections of the states", "program": "our DFT code", "known_error": "In our tests on 61 crystals, our DFT code and VASP agreed within 0.05 eV on a centre and 1 point on a share nine times in ten, but another choice of orbitals often changes a share by 10 to 60% of itself, and typically moves a centre by 0.1 eV, or by 0.3 for an early metal's d and 0.7 for a metal's p."}, "notes": ["Our DFT code projects the states on free atoms' orbitals, made orthogonal by Löwdin's method, and our own script averages over energy, so counts and shares are approximate.", "A shell's centre is the mean energy of the middle 80% of its filled states, over all its element's atoms, and its marks are the means around their 10% and 90% points. Its count includes its share of the bonds, so a formally empty shell has one too.", "Energies are from the Fermi level, and states are counted down to −12 eV, or −17 for Sc 3d, In 5s and In 5p. A shell may have gaps between its marks, so its centre is a mean and needn't be a level. Weight in a distant band can pull a mark far out, and the centre too.", "Densities of states are of both spins, and are converged to about 5%, except beside narrow peaks and in dips. Those at the Fermi level are averaged over about 0.1 eV, so beside a steep edge they take in its tail.", "The rest of the states lies in shells that aren't named, such as most elements' outer s, or in no orbital, as between the atoms. Most metals' empty p shells aren't projected on, so their neighbours' counts and shares take in part of that weight.", "The d shell of Sc is wide enough to take in part of the neighbours' states, so its weight in the filled states and at the Fermi level can be too high.", "These states are calculated without spin–orbit coupling, which would split In 5p and Pt 5d."], "caution": "The crystal's structure or ground state is in some doubt; see the notes after the results.", "values": {"filled_shells": {"Sc 3d": {"electrons_per_atom": 1.9, "centre_eV": -2.67, "lower_mark_eV": -5.6, "upper_mark_eV": -0.4}, "Ni 3d": {"electrons_per_atom": 8.9, "centre_eV": -1.71, "lower_mark_eV": -2.7, "upper_mark_eV": -0.8}, "Pt 5d": {"electrons_per_atom": 9.0, "centre_eV": -3.78, "lower_mark_eV": -5.0, "upper_mark_eV": -2.2}, "In 5s": {"electrons_per_atom": 1.2, "centre_eV": -6.7, "lower_mark_eV": -8.5, "upper_mark_eV": -2.2}, "In 5p": {"electrons_per_atom": 2.6, "centre_eV": -3.47, "lower_mark_eV": -6.0, "upper_mark_eV": -0.7}}, "states_at_the_fermi_level_per_eV_per_atom": 0.46, "mean_states_per_eV_per_atom_in_ranges_from_the_fermi_level": {"−1.5 to 0 eV": 0.73, "−0.3 to 0 eV": 0.48, "0 to 0.3 eV": 0.48, "0 to 1.5 eV": 0.43}, "shares_at_the_fermi_level_percent": {"Ni 3d": 33, "Sc 3d": 24, "In 5p": 18, "Pt 5d": 13, "In 5s": 2, "the rest": 10}, "states_at_the_fermi_level_per_eV_per_atom_of_its_element": {"Sc 3d": 0.43, "Ni 3d": 0.6, "Pt 5d": 0.24, "In 5s": 0.045, "In 5p": 0.32}}, "structure": {"cell": {"a": 6.405}, "sites": [["Sc", "4a", 0, 0, 0], ["Ni", "4c", 0.25, 0.25, 0.25], ["Pt", "4d", 0.75, 0.75, 0.75], ["In", "4b", 0.5, 0.5, 0.5]], "relaxed_in": "r²SCAN", "starting_structure": "a calculated one from the Open Quantum Materials Database"}, "ground_state": {"method": "r²SCAN", "program": "our DFT code", "energy_above_hull_meV_per_atom": 45, "magnetic_order": "antiferromagnetic", "kind_of_order_is_decided_in_this_method": false}, "notes_on_the_results": {"notes": ["Within 1.5 eV of the Fermi level the density of states, per eV and atom and averaged over about 0.1 eV, is highest (2.24) at the lower end of that range. Within 1.5 eV of the Fermi level it is lowest (0.21) at +1.40 eV.", "The remaining notes are on the crystal's structure and ground state.", "The magnetic order is undecided, since the lowest states are too close to rank with confidence. Only some starts reach its moments, and DFT often gives such a metal moments that the real one lacks, so this one's may not be real."]}, "run_times": {"this_property": ["Our DFT code, r²SCAN single point with density of states (8 atoms, 9×9×9 k-mesh, 17×17×17 k-mesh for the density of states, spin-polarised): 67 s on 16 vCPUs (AMD EPYC)."]}}